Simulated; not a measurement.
{"formula": "K2TlSeS", "space_group": "P2_1/m", "property": "Bader charges", "method": {"name": "r²SCAN+rVV10, with Bader's analysis of the density", "program": "our DFT code", "known_error": "In our tests on over 100 crystals, our DFT code's and VASP's mean charges of an element differed by 0.01 e in the median, and by about 0.3 e at most, in perchlorates, where our DFT code's match a calculation with all the electrons."}, "notes": ["A Bader charge is not an oxidation state: in a salt it's usually smaller, and in an alloy it also counts how the atoms share the space.", "Our own script averages the atoms' charges, and gives any maximum of the density on a bond between two like atoms of a non-metal or metalloid to those atoms.", "Electrons between the atoms, as in an electride, count as an atom's unless the density has a maximum there.", "The values leave out spin–orbit coupling."], "values": {"mean_charges_e": {"K": 0.81, "Tl": 0.48, "Se": -0.88, "S": -1.22}, "mean_basin_volumes_Å3": {"K": 22.6, "Tl": 28.2, "Se": 41.6, "S": 41.0}}, "structure": {"cell": {"a": 7.592, "b": 5.205, "c": 7.939, "beta": 92.02}, "sites": [["K", "2e", -0.001, 0.25, 0.2108], ["K", "2e", 0.4817, 0.25, 0.1652], ["Tl", "2e", 0.6927, 0.25, 0.5627], ["Se", "2e", 0.2806, 0.25, 0.5663], ["S", "2e", 0.7587, 0.25, 0.8824]], "relaxed_in": "r²SCAN+rVV10", "starting_structure": "a calculated one from the Alexandria database"}, "ground_state": {"method": "r²SCAN+rVV10", "program": "our DFT code", "energy_above_hull_meV_per_atom": 49, "magnetic_order": "none"}, "run_times": {"this_property": ["Our DFT code, r²SCAN+rVV10 single point with Bader charges (10 atoms, 280 k-points): 29 s on 16 vCPUs (Intel Xeon)."]}}